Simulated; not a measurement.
{"formula": "CsYCdSe3", "space_group": "Cmcm", "property": "relaxed structure and ground state", "method": {"name": "RPBE", "program": "dft", "in_general": "The crystal is relaxed with density functional theory in a plane-wave PAW code, using RPBE, a GGA functional, with spin. DFT starts from a learned potential's guess (PET-MAD or PET-OMat) where that lies near the starting structure, and from the starting structure too where the guess goes far. A few collinear magnetic orders are tried wherever a moment survives, and the relaxation keeps the starting symmetry unless such an order lowers it. All this is at 0 K, for perfectly ordered crystals, without zero-point energy, spin–orbit coupling, a Hubbard U or long-range dispersion forces."}, "structure": {"cell": {"a": 4.37, "b": 16.916, "c": 11.399}, "sites": [["Cs", "4c", 0, 0.2557, 0.25], ["Y", "4a", 0, 0, 0], ["Cd", "4c", 0, 0.5378, 0.25], ["Se", "4c", 0, 0.9414, 0.25], ["Se", "8f", 0, 0.3873, 0.5467]], "relaxed_in": "RPBE", "starting_structure": "a measured one from the Crystallography Open Database", "before_relaxation": {"space_group": "Cmcm", "cell": {"a": 4.239, "b": 15.819, "c": 11.064}, "sites": [["Cs", "4c", 0, 0.2576, 0.25], ["Y", "4a", 0, 0, 0], ["Cd", "4c", 0, 0.5423, 0.25], ["Se", "4c", 0, 0.9408, 0.25], ["Se", "8f", 0, 0.3796, 0.5451]]}}, "values": {"volume_Å3_per_atom": 35.11, "density_g_per_cm3": 4.5, "formation_energy_eV_per_atom": -1.343, "band_gap_eV": 2.18, "least_direct_gap_eV": 2.18, "magnetic_order": "none"}, "measured": ["Measured at 153 K: a = 4.239 Å, b = 15.819 Å and c = 11.064 Å (Mitchell et al., Inorganic Chemistry, 2003; COD 4313788). The relaxed volume is 13.6% larger. In the measured cell, the relaxed fractional coordinates put every atom within 0.13 Å of its measured place."], "notes_on_the_results": {"notes": ["Relaxed CsYCdSe₃: space group Cmcm, 12 atoms in the primitive cell, 35.11 Å³ per atom, 4.50 g/cm³", "Neighbours: Cs has 8 Se (2 at 3.83, 4 at 4.00 and 2 at 4.05 Å). Y has 6 Se (4 at 2.95 and 2 at 3.02 Å) [YSe₆ octahedron, angles 84 to 96°]. Cd has 4 Se (2 at 2.64 and 2 at 2.73 Å) [CdSe₄ tetrahedron, angles 107 to 123°]. Se1 has 2 Cd at 2.73 Å (107° apart), 2 Y at 3.02 Å and 2 Cs at 3.83 Å. Se2 has 1 Cd at 2.64 Å, 2 Y at 2.95 Å and 3 Cs (2 at 4.00 and 1 at 4.05 Å). The shortest Y–Cd distance is 3.65 Å.", "Formation energy: −1.343 eV per atom, from bcc Cs (space group Im-3m), hcp Y (space group P6_3/mmc), hcp Cd (space group P6_3/mmc) and trigonal Se (space group P3_121).", "Magnetism: no moments survive from a start with parallel spins.", "Band gap (RPBE): 2.18 eV, direct, at Γ."]}, "run_times": {"this_calculation": ["RPBE single point (12 atoms, 24 k-points, spin-polarised): 13 s on 4 vCPUs (AMD EPYC).", "RPBE relaxation, 2 runs (12 atoms, 24 k-points): 15 s (6 steps) and 32 s (4 steps) on 4 vCPUs (AMD EPYC).", "RPBE relaxation (12 atoms, 120 k-points, 2 steps): 34 s on 16 vCPUs (Intel Xeon).", "RPBE single point with band energies, 2 runs (12 atoms, 24 k-points): 14 s (bands at 4 k-points) and 24 s (bands at 48 k-points) on 4 vCPUs (AMD EPYC).", "Together these used 16 vCPU-minutes."]}}